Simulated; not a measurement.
{"formula": "SrSbAsO6", "space_group": "P312", "property": "dielectric response", "method": {"name": "r²SCAN perturbation theory, at 0 K", "program": "dft", "known_error": "In our tests against measurements, in r²SCAN, electronic permittivities of main-group and closed-shell compounds were typically 4% too high (65 crystals), and static ones under 20 were 4% off (85, mostly measured at room temperature)."}, "notes": ["The indices and the reflectance, at normal incidence, hold well below the gap and above the vibrations, and the polarisability is by Clausius and Mossotti's relation. A single permittivity is a mean over directions, and the single index and the reflectance follow from the mean electronic permittivity. The principal indices are listed lowest first, and the birefringence is their spread.", "Tensors have x along a and y in the plane of a and b, and a Born tensor is that of the atom at its site's listed position, with a row for each direction of the field.", "The listed frequencies are harmonic, at Γ and transverse, with each degenerate set given once. Stability away from Γ wasn't calculated.", "The static permittivity is for a cell that keeps its shape, so it leaves out any part from a piezoelectric strain.", "The values leave out spin–orbit coupling.", "The remaining notes are on the crystal's structure and ground state.", "The gap in r²SCAN is typically 20 to 30% too narrow, by our tests."], "structure": {"cell": {"a": 5.088, "c": 5.422}, "sites": [["Sr", "1a", 0, 0, 0], ["Sb", "1d", "1/3", "2/3", 0.5], ["As", "1f", "2/3", "1/3", 0.5], ["O", "6l", 0.3896, 0.0204, 0.3031]], "relaxed_in": "r²SCAN", "starting_structure": "a calculated one from the Alexandria database"}, "values": {"static_permittivity": 9.3, "electronic_permittivity": 3.26, "ionic_permittivity": 6.03, "refractive_index": 1.81, "principal_refractive_indices": [1.693, 1.861, 1.861], "birefringence": 0.168, "reflectance_below_the_gap": 0.083, "electronic_polarisability_Å3_per_formula_unit": 12.5, "static_permittivity_tensor": [[10.4, 0, 0], [0, 10.4, 0], [0, 0, 7.06]], "electronic_permittivity_tensor": [[3.46, 0, 0], [0, 3.46, 0], [0, 0, 2.87]], "born_charges_e": [{"site": "Sr", "mean": 2.67, "tensor": [[2.39, 0, 0], [0, 2.39, 0], [0, 0, 3.22]]}, {"site": "Sb", "mean": 4.23, "tensor": [[4.95, 0, 0], [0, 4.95, 0], [0, 0, 2.78]]}, {"site": "As", "mean": 4.25, "tensor": [[4.94, 0, 0], [0, 4.94, 0], [0, 0, 2.87]]}, {"site": "O", "mean": -1.86, "tensor": [[-1.62, -0.05, -0.34], [-0.08, -2.47, -0.14], [-0.41, -0.08, -1.48]]}], "infrared_active_frequencies_cm-1": [127, 149, 172, 235, 306, 320, 376, 482, 523, 574, 591, 645, 708], "permittivity_that_each_adds": [1.37, 0.94, 0.08, 0.17, 0.02, 1.25, 0.32, 0.38, 1.13, 0.01, 0.24, 0.12, 0.01], "other_optical_frequencies_cm-1": [333, 676, 702], "highest_polar_longitudinal_frequency_cm-1": 728}, "ground_state": {"method": "r²SCAN", "program": "dft", "energy_above_hull_meV_per_atom": 17, "magnetic_order": "none"}, "notes_on_the_results": {"notes": ["Of the 6.03 that the ions add to the mean permittivity, 1.37 comes from the vibration at 127 cm⁻¹ (kinetic energy 77% Sr), 1.25 from that at 320 cm⁻¹ (71% O and 28% Sb) and 1.13 from that at 523 cm⁻¹ (88% O). The polar vibrations' mean frequency, weighted by what each adds and taken over inverse squares, is 198 cm⁻¹.", "The lowest optical vibration's kinetic energy is 77% Sr, and the highest one's 97% O."]}, "run_times": {"this_property": ["r²SCAN DFPT Γ-point phonons, permittivity and Born charges with their ground state (9 atoms, 81 k-points, further k-points of its own for the field's response): 10 s on 16 vCPUs (AMD EPYC)."]}}